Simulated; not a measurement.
{"formula": "SrSn2Se4", "space_group": "Fdd2", "property": "relaxed structure and ground state", "method": {"name": "SCAN", "program": "VASP 6.6.1", "in_general": "The crystal is relaxed with density functional theory in VASP, a plane-wave PAW code, using SCAN, a meta-GGA functional, with spin. DFT starts from a learned potential's guess (PET-MAD or PET-OMat) where that lies near the starting structure, and from the starting structure too where the guess goes far. A few collinear magnetic orders are tried wherever a moment survives, and the relaxation keeps the starting symmetry unless such an order lowers it. All this is at 0 K, for perfectly ordered crystals, without zero-point energy, spin–orbit coupling, a Hubbard U or long-range dispersion forces. VASP gives the energies, forces and stresses, and our own optimiser moves the atoms and the cell, with the stress corrected for the finite cutoff."}, "caution": "Some of these results are doubtful; see the notes after them.", "structure": {"cell": {"a": 21.232, "b": 21.249, "c": 15.223}, "sites": [["Sr", "8a", 0, 0, 0], ["Sr", "8a", 0, 0, 0.4731], ["Sr", "16b", 0.0037, 0.2466, 0.9919], ["Sn", "16b", 0.0574, 0.1252, 0.1918], ["Sn", "16b", 0.0795, 0.3756, 0.2769], ["Sn", "16b", 0.1052, 0.3747, 0.7796], ["Sn", "16b", 0.1144, 0.1252, 0.7541], ["Se", "16b", 0.0367, 0.3747, 0.5904], ["Se", "16b", 0.0308, 0.1226, 0.8744], ["Se", "16b", 0.017, 0.1268, 0.3489], ["Se", "16b", 0.0276, 0.3773, 0.073], ["Se", "16b", 0.1103, 0.2219, 0.6542], ["Se", "16b", 0.1116, 0.03, 0.6521], ["Se", "16b", 0.1207, 0.2199, 0.1395], ["Se", "16b", 0.1209, 0.0301, 0.1406]], "relaxed_in": "SCAN", "starting_structure": "a measured one from the Crystallography Open Database", "before_relaxation": {"space_group": "Fdd2", "cell": {"a": 21.892, "b": 21.893, "c": 13.547}, "sites": [["Sr", "8a", 0, 0, 0], ["Sr", "8a", 0, 0, 0.4948], ["Sr", "16b", 0.0018, 0.2473, 0.9958], ["Sn", "16b", 0.0683, 0.1254, 0.2067], ["Sn", "16b", 0.0741, 0.3748, 0.2785], ["Sn", "16b", 0.1127, 0.3761, 0.7489], ["Sn", "16b", 0.114, 0.1246, 0.7488], ["Se", "16b", 0.0317, 0.3755, 0.6107], ["Se", "16b", 0.0337, 0.1231, 0.8794], ["Se", "16b", 0.0359, 0.127, 0.3844], ["Se", "16b", 0.0369, 0.3743, 0.0979], ["Se", "16b", 0.1205, 0.2153, 0.6332], ["Se", "16b", 0.121, 0.0355, 0.6299], ["Se", "16b", 0.1222, 0.2156, 0.1301], ["Se", "16b", 0.1227, 0.034, 0.1329]]}}, "values": {"volume_Å3_per_atom": 30.66, "density_g_per_cm3": 4.96, "formation_energy_eV_per_atom": -0.897, "band_gap_eV": 1.47, "least_direct_gap_eV": 1.5, "magnetic_order": "none"}, "measured": ["The calculation began from the structure of COD 4000406 (Assoud et al., Chemistry of Materials, 2004, doi:10.1021/cm0499242)."], "notes_on_the_results": {"notes": ["Relaxed SrSn₂Se₄: space group Fdd2, 56 atoms in the primitive cell, 30.66 Å³ per atom, 4.96 g/cm³", "Neighbours: Sr1 and Sr3 have 8 Se at 3.08 to 3.52 Å. Sr2 has 8 Se at 3.07 to 3.67 Å. Sn1 and Sn4 have 4 Se at 2.52 to 2.56 Å [SnSe₄ tetrahedron, angles 103 to 118°]. Sn2 has 4 Se (3 at 2.77 to 2.87 and 1 at 3.29 Å) [SnSe₄, with angles of 89 to 134°; 2 more Se at 3.77 to 3.85 Å]. Sn3 has 4 Se at 2.80 to 3.23 Å [SnSe₄, with angles of 85 to 134°; 2 more Se at 3.72 to 3.77 Å]. Se1 and Se4 have 2 Sn (1 at 2.52 and 1 at 3.23 to 3.29 Å) and 2 Sr at 3.07 to 3.10 Å. Se2, Se3 and Se7 have 2 Sn at 2.54 to 2.84 Å (80 to 102° apart) and 2 Sr at 3.24 to 3.49 Å. Se5 and Se8 have 2 Sn (1 at 2.55 to 2.56 and 1 at 2.87 to 2.90 Å) (79 to 80° apart) and 2 Sr at 3.20 to 3.52 Å. Se6 has 2 Sn at 2.55 and 2.83 Å (80° apart) and 2 Sr at 3.25 and 3.67 Å. The shortest Sn–Sn distance is 3.47 Å and Sr–Sn 3.92 Å.", "This relaxation began from a learned potential's guess, far from the starting structure, from which the calculation couldn't be completed.", "Formation energy: −0.897 eV per atom, from fcc Sr (space group Fm-3m, ferromagnetic in SCAN, unlike the real metal), grey Sn (space group Fd-3m) and trigonal Se (space group P3_121).", "Magnetism: no moments survive from a start with parallel spins.", "Band gap (SCAN): 1.47 eV, indirect, from a point near k = (0.33, 0, 0.3) to a point near k = (0, 0, 0.37). At their nearest, the two edges' k-points lie 0.10 Å⁻¹ apart. The least direct gap is 1.50 eV, at a point near k = (0.17, 0, 0.38). Here k is in the reciprocal axes of the conventional cell."]}, "run_times": {"this_calculation": ["The learned potential PET-MAD, first guess at the structure, which DFT may not use (56 atoms): 29 s on 4 vCPUs (AMD EPYC).", "VASP, SCAN single point, 3 runs (56 atoms): from 39 min (16 k-points) to 47 min (4 k-points, spin-polarised, light settings) on 16 vCPUs, summing to 2.2 h.", "The learned potential PET-OMat, finite-difference Hessian to precondition DFT's relaxation, 2 runs (56 atoms): 19 s each on 4 vCPUs (AMD EPYC).", "VASP, SCAN relaxation (56 atoms, 4 k-points, 5 steps): 2.3 h on 16 vCPUs (AMD EPYC).", "VASP, SCAN relaxation, unfinished (56 atoms, 4 k-points): 6.0 h on 16 vCPUs (AMD EPYC).", "VASP, SCAN single point with band energies (56 atoms, 2×2×2 k-mesh, bands at 69 k-points): 3.1 h on 16 vCPUs (AMD EPYC).", "Together these used 217 vCPU-hours."]}}